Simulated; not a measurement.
{"formula": "Cu2ZnGa", "space_group": "Pmmn", "property": "optical response and colour of a metal", "method": {"name": "r²SCAN", "program": "dft", "known_error": "In our tests on 21 metals, its reflectance near 633 nm missed the measured one by 4 percentage points in the median, but by 19 to 28 in copper, TiN and AuAl₂, and in an earlier test by 38 in VN."}, "notes": ["The spectrum is that of independent particles, without local fields or spin–orbit coupling. The free electrons' damping isn't calculated, but taken as 0.1 eV. The transitions between bands are smeared by 0.1 eV, and their lifetimes, which would smooth peaks and dips, are left out.", "A reflectance is a flat surface's at normal incidence, and the colour is that of its mirror reflection in daylight. They and ε are means over polarisations. The film is free-standing and has that mean ε, and the sunlight is AM1.5G. The sphere is far smaller than the wavelength, and a value for a range is a mean over photon energy. The dip is the lowest clear local minimum from 390 to 750 nm, and its place is only rough.", "r²SCAN puts the filled d bands of Cu too high, so any transitions from them begin too low, in a true metal by some tenths of an eV.", "The lowest plasmon is taken as the first energy at which ε₁ rises through zero with an ε₂ under 2, or under 5 if that zero is sharp. The strongest peak of energy loss can lie far higher. Over 8 eV ε₁ often grazes zero, so the plasmon can be many eV wide, and another zero could have counted. Its energy hasn't been tested against measurement."], "structure": {"origin_choice": 2, "cell": {"a": 4.203, "b": 5.388, "c": 4.52}, "sites": [["Cu", "4e", 0.25, 0.0007, 0.1738], ["Zn", "2a", 0.25, 0.25, 0.6834], ["Ga", "2b", 0.25, 0.75, 0.6873]], "relaxed_in": "r²SCAN", "starting_structure": "a calculated one from the Alexandria database"}, "values": {"unscreened_plasma_energy_of_free_electrons_eV": 8.34, "least_unscreened_plasma_energy_over_polarisations_eV": 8.18, "polarisation_of_plasmon_and_onset": "none, as they are those of the mean ε", "lowest_plasmon_eV": 14.56, "interband_onset_eV": null, "reflectance_percent": {"450 nm": 63, "550 nm": 57, "633 nm": 45, "650 nm": 43}, "permittivity_at_633_nm": {"ε1": 3.6, "ε2": 14}, "dip_in_reflectance": {"wavelength_nm": 660, "reflectance_percent": 42}, "interband_ε2": {"0.5 eV": 39, "0.75 eV": 13, "1 eV": 5.8, "1.25 eV": 5.7, "1.5 eV": 5.1, "2 eV": 16, "3 eV": 17, "5 eV": 6.2}, "colour_CIELAB": {"L*": 79, "a*": -5, "b*": -7, "C*": 9}, "sunlight_absorbed_by_an_opaque_piece_percent": 27, "daylight_through_a_10_nm_film_percent": 20, "width_of_hyperbolic_range_eV": 0.0, "absorption_of_a_small_sphere_in_water_um2_per_um3": {"400 to 700 nm": 13, "700 to 1350 nm": 5.0}, "mean_interband_ε2_from_800_to_2500_nm": 11}, "ground_state": {"method": "r²SCAN", "program": "dft", "energy_above_hull_meV_per_atom": 23, "magnetic_order": "none"}, "notes_on_the_results": {"notes": ["The free electrons' plasma energy is 8.34 eV (8.5 along a, 8.3 along b and 8.2 along c). The mean ε₁ first rises through zero at 1.86 eV, but with an ε₂ of 10 that is too damped to count as a plasmon. The lowest zero that is sharp, or has little loss, is the plasmon at 14.56 eV.", "Up to 8 eV, the mean ε₂ of the transitions between bands has a local peak of 24 at 2.4 eV. It is already over 1 at 0.3 eV, the lowest energy that is looked at, so no onset is given. A clear window, in which it stays under 1 just above the plasmon, is looked for only where the plasmon lies under 5 eV.", "At 633 nm, depending on the polarisation, it reflects 50% along a, 42% along b and 42% along c, a contrast of 9 points by the unrounded values.", "Between 0.5 and 5 eV, a small sphere of it in water absorbs with its most prominent peak at 1.76 eV, where its cross-section for each volume is 23 μm² per μm³ and ε is −3.1 + 6.2i for the polarisation that absorbs most. By 5 eV that cross-section has risen further, to 86. The sphere's plasmon needs ε₁ near −3.5 and a small ε₂.", "From 2.12 eV to 2.30 eV, ε₁ is negative for one polarisation and positive for another, and that is the widest of several such stretches. But to count as hyperbolic it has to be larger in size than ε₂ in both, and no such range is 0.05 eV wide. Within that stretch it comes nearest at 2.23 eV, where ε is −1.9 + 23i along a, 2.2 + 25i along b and 1.1 + 25i along c."]}, "run_times": {"this_property": ["r²SCAN single point with independent-particle optics (8 atoms, 588 k-points, 33 empty bands): 33 min on 4 vCPUs (AMD EPYC)."]}}